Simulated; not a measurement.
{"material": "amorphous SiO₂/largely crystalline HfO₂ with an oxide layer of 50% Bi and 50% Ca", "family": "dipole layers between amorphous silica and largely crystalline hafnia", "design": {"dopant": "Ca", "codopant": "Bi", "share": 50}, "added_cations_1e14_per_cm2": {"Bi": 3.63, "Ca": 3.63}, "method": "Learned potentials made this structure. NEP89 quenched the two films, and PET-MAD relaxed them, and then, with every mass set to 25 u, melted the middle of the stack at 5000 K, held it at 3200 K for 4.5 ps, cooled it to 1400 K in 9 ps and then to 100 K, and relaxed it. r²SCAN at 500 eV (PAW, Γ point, dipole correction) then relaxed it for up to 12 steps, towards 0.12 eV/Å. Atoms tagged 0 stayed where the potentials put them, and those tagged 2 moved as one body. The undoped stacks' and crystalline oxides' values were calculated beforehand in the DFT code, with the same PAW files. A threshold shift is the vacuum step of a blank, which is the same stack with a layer of HfO₂, less this stack's.", "check_against_measurements": "This method missed its check: for six elements, differences between mean shifts were 0.32 V off, where 0.25 was allowed and predicting no change gives 0.44. That supports a large change's direction, and not its size. The other quantities are unchecked. No measured shift was compared for Bi. No measured shift was compared for Ca.", "limits": "There is no silicon channel, gate metal or fixed charge, and the layer was put at the interface by hand. The potentials have no explicit long-range electrostatics. PET-MAD's energies favour large dipoles more than r²SCAN's do, so it probably exaggerates differences between layers. The slab's free faces can set its gap. The melt's height is fixed by an assumed volume for each oxide, which the added thickness mostly repeats.", "note": "This is one small glass. Its step scatters from glass to glass by 0.6 to 1.2 V, depending on the layer, so only the mean of many is a prediction. A state's shares are as the DFT code divides it among the atoms, and another division would give other shares.", "zero_of_the_shifts": "The blank only adds HfO₂ to HfO₂, which should shift nothing, yet its vacuum step lies 0.26 ± 0.05 V from that of the stack with no layer, for an unknown cause. So the zero of these shifts is unsure by about that much, and those from the blank were mostly more negative than the measured ones.", "threshold_shift_of_all_cells_V": {"mean": -0.897, "standard_error": 0.081, "cells": 127, "mean_from_the_stack_with_no_layer": -0.626}, "r2SCAN": {"vacuum_step_hafnia_less_silica_eV": -1.481, "slab_gap_eV": 3.759, "highest_filled_state_shares": {"O": 0.93, "Si": 0.01, "Hf": 0.06, "Ca": 0.0, "Bi": 0.0}, "lowest_empty_state_shares": {"O": 0.44, "Si": 0.02, "Hf": 0.12, "Ca": 0.0, "Bi": 0.42}, "threshold_shift_V": -0.221, "largest_force_left_eV_per_angstrom": 0.089, "dopants": {"Bi": {"effective_coordination_number": 3.34, "oxygen_bond_angstrom": 2.188, "share_of_its_oxygens_on_Si": 0.46, "share_of_its_oxygens_on_Hf": 0.54}, "Ca": {"effective_coordination_number": 4.53, "oxygen_bond_angstrom": 2.318, "share_of_its_oxygens_on_Si": 0.47, "share_of_its_oxygens_on_Hf": 0.6}}, "Si_O_Si_bridges": 42, "oxygens_on_one_Si": 12, "O_O_bonds": 0}, "structure_from_the_learned_potentials": {"cell_angstrom": [10.5, 10.5, 29.0], "elements": "O O O O O Si Si Si Si O Si Si O O O O O O O O Si Si O O Si Si O O O O Si O O Si Si O O Si O O Si Si Si Si O Si O O O O O O Si Si O O O Si O O O O O Si O O O O O Si O O Hf O Hf Hf Hf Hf O O O O O O O O O O O Hf O O O O O O O O O O O O O O Hf Hf Hf O O O O O Hf Hf Hf O O O O O Hf Hf Hf Hf Hf Hf O Hf O Hf Hf O O O O O Hf Hf O O Hf O O O O O O O Ca Bi O Bi Bi Ca O O O Ca Ca Bi O O", "tags": "011010011110010011100101011000111100001111111011100001110000000000111001221111211121211221222121121212211212212121211212122122221122111121222112111111111111111111", "positions_angstrom": [[1.5, 6.109, 8.585], [9.5, 5.528, 15.372], [9.911, 8.521, 12.046], [9.453, 1.032, 5.258], [3.498, 4.074, 13.646], [4.208, 8.184, 6.263], [9.647, 2.476, 6.053], [2.175, 3.102, 13.834], [0.202, 5.583, 14.272], [3.752, 9.491, 10.485], [7.224, 4.42, 9.559], [3.072, 6.487, 8.452], [7.533, 4.379, 7.954], [9.892, 8.195, 19.0], [8.498, 3.562, 5.639], [2.8, 2.696, 7.577], [2.32, 1.61, 9.914], [0.806, 3.711, 10.523], [5.25, 7.704, 11.672], [9.347, 2.106, 7.616], [7.524, 4.675, 6.368], [9.364, 6.999, 11.677], [7.769, 8.031, 7.697], [3.492, 3.891, 10.988], [6.704, 9.218, 7.726], [0.302, 7.137, 8.915], [7.728, 6.915, 11.915], [3.265, 4.152, 5.493], [8.193, 6.123, 5.983], [9.105, 8.671, 5.457], [2.119, 2.97, 10.879], [5.344, 2.7, 12.396], [9.341, 0.401, 9.76], [6.323, 2.142, 11.214], [9.963, 10.041, 5.769], [0.976, 9.902, 5.25], [5.645, 8.907, 6.542], [2.952, 1.328, 8.442], [5.84, 0.61, 10.912], [1.974, 2.315, 12.409], [6.236, 6.422, 11.402], [3.689, 7.964, 11.11], [8.911, 6.552, 16.57], [4.442, 4.041, 12.3], [9.814, 6.712, 10.144], [2.338, 2.895, 6.02], [7.276, 6.599, 16.264], [3.568, 6.819, 9.962], [6.325, 5.783, 9.919], [3.351, 7.867, 7.616], [0.69, 3.065, 5.888], [9.98, 10.101, 7.392], [4.397, 5.188, 6.131], [5.002, 10.252, 9.826], [5.955, 9.14, 9.16], [5.508, 5.279, 12.376], [5.934, 4.643, 5.928], [2.359, 10.478, 5.865], [3.961, 5.355, 7.699], [3.424, 9.337, 5.443], [2.252, 0.192, 7.497], [2.692, 1.472, 5.27], [4.458, 0.77, 8.705], [8.807, 7.499, 6.59], [10.143, 7.243, 7.453], [4.354, 6.725, 5.516], [0.958, 8.562, 9.321], [8.415, 4.389, 10.578], [6.286, 3.077, 9.902], [9.003, 0.622, 8.173], [7.481, 0.161, 7.743], [2.514, 8.041, 12.161], [3.954, 5.0, 23.321], [5.104, 3.249, 23.746], [8.159, 8.583, 19.652], [5.318, 3.306, 18.444], [2.559, 7.125, 16.396], [10.263, 9.601, 17.516], [10.354, 3.259, 23.75], [1.347, 10.165, 20.167], [3.429, 2.859, 18.748], [4.532, 5.222, 19.031], [2.662, 3.257, 23.697], [6.724, 0.042, 14.416], [5.424, 5.0, 21.932], [9.106, 5.805, 18.014], [7.063, 6.69, 19.942], [5.423, 8.502, 21.93], [10.35, 10.258, 23.745], [6.876, 1.16, 16.089], [7.908, 10.256, 23.696], [7.95, 8.506, 21.738], [5.425, 1.504, 21.927], [5.412, 2.917, 16.432], [2.659, 10.254, 23.693], [9.036, 10.467, 19.086], [9.105, 3.106, 19.268], [2.703, 1.509, 21.738], [1.008, 0.943, 17.846], [2.701, 8.508, 21.733], [6.478, 1.434, 18.259], [5.101, 10.253, 23.742], [5.099, 6.751, 23.745], [6.728, 4.746, 17.891], [5.772, 6.689, 18.1], [1.289, 10.259, 22.22], [5.392, 9.975, 18.568], [7.952, 5.005, 21.74], [10.35, 6.755, 23.746], [4.572, 6.77, 16.48], [7.907, 6.759, 23.696], [1.344, 6.601, 14.798], [6.542, 3.253, 22.22], [8.013, 1.535, 19.645], [1.292, 3.259, 22.222], [4.413, 8.126, 18.957], [2.114, 5.567, 17.596], [7.954, 1.508, 21.739], [6.695, 10.21, 20.154], [7.911, 3.256, 23.697], [2.535, 4.918, 19.392], [3.952, 8.502, 23.318], [9.202, 8.506, 23.324], [8.144, 4.824, 19.443], [6.538, 6.752, 22.221], [9.205, 5.005, 23.324], [2.658, 6.758, 23.689], [3.957, 1.502, 23.321], [7.821, 2.81, 15.339], [2.026, 1.492, 19.436], [6.54, 10.254, 22.22], [0.173, 8.508, 21.934], [3.556, 0.093, 18.997], [6.624, 3.295, 20.081], [5.22, 10.354, 16.609], [3.152, 8.72, 15.221], [9.206, 1.508, 23.325], [2.495, 8.585, 19.574], [0.175, 1.511, 21.934], [2.703, 5.002, 21.736], [1.287, 6.756, 22.217], [0.628, 10.137, 15.613], [6.827, 8.524, 18.08], [0.173, 5.007, 21.932], [2.183, 2.048, 15.019], [9.777, 0.949, 13.429], [1.368, 3.334, 20.099], [10.046, 5.995, 12.811], [2.772, 0.208, 16.34], [8.047, 10.482, 12.74], [1.815, 6.746, 20.08], [10.293, 1.581, 15.445], [0.562, 9.972, 10.7], [1.294, 8.729, 13.847], [8.681, 0.42, 16.562], [0.808, 4.077, 13.991], [9.589, 7.996, 16.393], [9.678, 3.305, 11.881], [5.386, 8.61, 15.148], [6.541, 4.438, 15.415], [1.794, 8.58, 17.653], [7.76, 1.933, 11.924]]}, "structure_after_r2SCAN": {"cell_angstrom": [10.5, 10.5, 29.0], "elements": "O O O O O Si Si Si Si O Si Si O O O O O O O O Si Si O O Si Si O O O O Si O O Si Si O O Si O O Si Si Si Si O Si O O O O O O Si Si O O O Si O O O O O Si O O O O O Si O O Hf O Hf Hf Hf Hf O O O O O O O O O O O Hf O O O O O O O O O O O O O O Hf Hf Hf O O O O O Hf Hf Hf O O O O O Hf Hf Hf Hf Hf Hf O Hf O Hf Hf O O O O O Hf Hf O O Hf O O O O O O O Ca Bi O Bi Bi Ca O O O Ca Ca Bi O O", "tags": "011010011110010011100101011000111100001111111011100001110000000000111001221111211121211221222121121212211212212121211212122122221122111121222112111111111111111111", "positions_angstrom": [[1.5, 6.109, 8.585], [9.32, 5.16, 15.11], [9.78, 8.359, 11.964], [9.453, 1.032, 5.258], [3.315, 3.978, 13.561], [4.208, 8.184, 6.263], [9.647, 2.476, 6.053], [2.058, 2.908, 13.71], [0.04, 5.278, 14.054], [3.704, 9.465, 10.429], [7.128, 4.423, 9.541], [3.072, 6.487, 8.452], [7.533, 4.379, 7.954], [9.775, 7.793, 18.652], [8.498, 3.562, 5.639], [2.8, 2.696, 7.577], [2.265, 1.529, 9.876], [0.73, 3.626, 10.41], [5.123, 7.696, 11.73], [9.347, 2.106, 7.616], [7.524, 4.675, 6.368], [9.222, 6.85, 11.556], [7.769, 8.031, 7.697], [3.401, 3.832, 10.903], [6.704, 9.218, 7.726], [0.282, 7.114, 8.907], [7.588, 6.871, 11.847], [3.265, 4.152, 5.493], [8.193, 6.123, 5.983], [9.105, 8.671, 5.457], [2.041, 2.898, 10.791], [5.276, 2.724, 12.389], [9.355, 0.425, 9.762], [6.24, 2.142, 11.201], [9.963, 10.041, 5.769], [0.976, 9.902, 5.25], [5.645, 8.907, 6.542], [2.952, 1.328, 8.442], [5.718, 0.612, 10.936], [1.938, 2.154, 12.269], [6.088, 6.397, 11.354], [3.591, 7.963, 11.071], [8.749, 6.231, 16.265], [4.294, 4.008, 12.243], [9.716, 6.626, 10.033], [2.338, 2.895, 6.02], [7.131, 6.263, 15.951], [3.573, 6.786, 9.962], [6.198, 5.776, 9.864], [3.351, 7.867, 7.616], [0.69, 3.065, 5.888], [9.98, 10.101, 7.392], [4.397, 5.188, 6.131], [4.966, 10.233, 9.81], [5.966, 9.144, 9.174], [5.32, 5.275, 12.311], [5.934, 4.643, 5.928], [2.359, 10.478, 5.865], [3.961, 5.355, 7.699], [3.424, 9.337, 5.443], [2.252, 0.192, 7.497], [2.692, 1.472, 5.27], [4.458, 0.77, 8.705], [8.807, 7.499, 6.59], [10.143, 7.243, 7.453], [4.354, 6.725, 5.516], [0.917, 8.53, 9.339], [8.269, 4.425, 10.624], [6.202, 3.07, 9.877], [9.003, 0.622, 8.173], [7.481, 0.161, 7.743], [2.328, 8.063, 12.007], [3.845, 4.56, 22.945], [4.995, 2.808, 23.37], [8.031, 8.155, 19.291], [5.194, 2.875, 18.039], [2.498, 6.751, 16.083], [10.163, 9.231, 17.213], [10.245, 2.818, 23.374], [1.248, 9.728, 19.794], [3.315, 2.432, 18.362], [4.435, 4.782, 18.614], [2.553, 2.816, 23.321], [6.666, -0.355, 14.04], [5.315, 4.56, 21.556], [8.937, 5.477, 17.706], [6.91, 6.254, 19.583], [5.314, 8.061, 21.554], [10.241, 9.817, 23.369], [6.773, 0.736, 15.721], [7.799, 9.816, 23.319], [7.841, 8.065, 21.362], [5.316, 1.063, 21.551], [5.312, 2.471, 16.031], [2.55, 9.813, 23.316], [8.914, 10.047, 18.763], [8.951, 2.694, 18.879], [2.594, 1.068, 21.362], [0.872, 0.568, 17.528], [2.592, 8.067, 21.357], [6.352, 0.998, 17.878], [4.992, 9.812, 23.366], [4.99, 6.31, 23.369], [6.624, 4.3, 17.464], [5.671, 6.283, 17.678], [1.18, 9.818, 21.844], [5.277, 9.555, 18.163], [7.843, 4.564, 21.364], [10.241, 6.314, 23.37], [4.484, 6.349, 16.062], [7.798, 6.318, 23.32], [1.215, 6.238, 14.573], [6.434, 2.812, 21.844], [7.878, 1.114, 19.27], [1.183, 2.818, 21.846], [4.269, 7.695, 18.499], [2.016, 5.154, 17.233], [7.845, 1.067, 21.363], [6.557, 9.788, 19.78], [7.802, 2.816, 23.321], [2.44, 4.486, 19.005], [3.843, 8.061, 22.942], [9.093, 8.065, 22.947], [7.994, 4.404, 19.074], [6.429, 6.312, 21.845], [9.096, 4.564, 22.948], [2.549, 6.317, 23.312], [3.848, 1.062, 22.945], [7.768, 2.382, 15.027], [1.929, 1.073, 19.09], [6.431, 9.813, 21.844], [0.064, 8.067, 21.557], [3.444, -0.322, 18.593], [6.479, 2.862, 19.698], [5.122, 9.928, 16.205], [3.009, 8.353, 14.923], [9.097, 1.067, 22.948], [2.386, 8.146, 19.206], [0.066, 1.071, 21.558], [2.594, 4.562, 21.36], [1.178, 6.316, 21.841], [0.529, 9.831, 15.33], [6.716, 8.117, 17.732], [0.064, 4.566, 21.555], [2.086, 1.835, 14.87], [9.735, 0.615, 13.101], [1.264, 2.91, 19.73], [9.914, 5.804, 12.632], [2.686, -0.124, 16.018], [7.947, 10.272, 12.344], [1.705, 6.307, 19.709], [10.158, 1.254, 15.165], [0.569, 9.904, 10.77], [0.985, 8.366, 13.724], [8.579, 0.046, 16.245], [0.622, 3.78, 13.757], [9.471, 7.647, 16.022], [9.585, 3.12, 11.692], [5.216, 8.227, 14.624], [6.498, 4.015, 15.092], [1.646, 8.171, 17.318], [7.668, 1.878, 11.88]]}, "run_times": ["melt and quench of 2 cells with the learned potential PET-MAD, 64 runs (162 atoms): 3,067 to 6,773 s each on 4 vCPUs (AMD EPYC, Intel Xeon).", "r²SCAN relaxation, 128 runs (162 atoms): 112 to 903 s each on 16 vCPUs (AMD EPYC, Intel Xeon).", "HSE06 single point, 4 runs (162 atoms): 463 to 796 s each on 16 vCPUs (AMD EPYC)."]}